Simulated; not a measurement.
{"formula": "Ag14InAl", "space_group": "Amm2", "property": "plasma frequency and Fermi velocity", "method": {"name": "r²SCAN", "program": "The DFT code and BoltzTraP2 26.3.1", "known_error": "In our tests on 28 metals, its plasma frequencies missed the measured ones by 13% in the median and were mostly too high, most of all in the magnets Fe and FeSn, at 1.7 and 2.6 times the measured."}, "notes": ["BoltzTraP2 interpolated the bands from 6444 irreducible k-points. The sums over the Fermi surface are at 300 K, without spin–orbit coupling. The plasma frequency is Drude's, unscreened. All electrons are taken to have one mean free path λ, which isn't calculated. Correlations that make electrons heavier are left out."], "structure": {"cell": {"a": 9.493, "b": 5.864, "c": 10.03}, "sites": [["Ag", "2a", 0, 0, 0], ["Ag", "2a", 0, 0, 0.5004], ["Ag", "4c", 0.245, 0, 0.1685], ["Ag", "4c", 0.2518, 0, 0.6701], ["Ag", "4d", 0, 0.2484, 0.7505], ["Ag", "4e", 0.5, 0.2486, 0.0881], ["Ag", "8f", 0.2502, 0.2464, 0.9188], ["In", "2b", 0.5, 0, 0.3379], ["Al", "2b", 0.5, 0, 0.838]], "relaxed_in": "r²SCAN", "starting_structure": "a calculated one from the Alexandria database"}, "values": {"plasma_frequency_eV": 7.18, "rms_fermi_velocity_1e5_m_per_s": 10.9, "resistivity_times_mean_free_path_1e-16_ohm_m2": 11.4, "lowest_plasma_frequency_eV": 6.67, "highest_plasma_frequency_eV": 7.47, "resistivity_times_mean_free_path_along_best_axis_1e-16_ohm_m2": 10.4, "resistivity_times_mean_free_path_along_worst_axis_1e-16_ohm_m2": 12.8}, "ground_state": {"method": "r²SCAN", "program": "dft", "energy_above_hull_meV_per_atom": 27, "magnetic_order": "none"}, "notes_on_the_results": {"notes": ["The plasma frequency is 7.47 eV along a, 7.38 along b and 6.67 along c, with a root mean square of 7.18. On their own k-mesh, these sums have 0.29 states per eV and atom at the Fermi level.", "The resistivity times λ is 10.4 × 10⁻¹⁶ Ω m² along b, 11.4 along a and 12.8 along c, with a harmonic mean of 11.4."]}, "run_times": {"this_property": ["r²SCAN single point with band energies, 27 runs (16 atoms, 180 k-points): from 29 s (bands at 60 k-points) to 2.4 min (bands at 537 k-points) on 16 vCPUs, summing to 44 min.", "BoltzTraP2, band interpolation and Boltzmann transport, 5 runs (16 atoms, 6 bands): from 9 s (60 irreducible k-points) to 57 s (2,371 irreducible k-points) on 4 vCPUs (AMD EPYC), summing to 2.2 min.", "BoltzTraP2, band interpolation and Boltzmann transport (16 atoms, 6 bands, 6,444 irreducible k-points): 2.4 min on 32 vCPUs (Intel Xeon).", "Together these used 13 vCPU-hours."]}}